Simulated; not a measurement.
{"formula": "Y5ScAu6", "space_group": "Immm", "property": "plasma frequency and Fermi velocity", "method": {"name": "r²SCAN", "program": "The DFT code and BoltzTraP2 26.3.1", "known_error": "In our tests on 28 metals, its plasma frequencies missed the measured ones by 13% in the median and were mostly too high, most of all in the magnets Fe and FeSn, at 1.7 and 2.6 times the measured."}, "notes": ["BoltzTraP2 interpolated the bands from 6084 irreducible k-points. The sums over the Fermi surface are at 300 K, without spin–orbit coupling. The plasma frequency is Drude's, unscreened. All electrons are taken to have one mean free path λ, which isn't calculated. Correlations that make electrons heavier are left out."], "values": {"plasma_frequency_eV": 4.54, "rms_fermi_velocity_1e5_m_per_s": 5.69, "resistivity_times_mean_free_path_1e-16_ohm_m2": 14.3, "lowest_plasma_frequency_eV": 4.49, "highest_plasma_frequency_eV": 4.6, "resistivity_times_mean_free_path_along_best_axis_1e-16_ohm_m2": 13.7, "resistivity_times_mean_free_path_along_worst_axis_1e-16_ohm_m2": 14.7}, "structure": {"cell": {"a": 5.016, "b": 7.115, "c": 15.065}, "sites": [["Y", "2a", 0, 0, 0], ["Y", "4i", 0, 0, 0.3304], ["Y", "4j", 0.5, 0, 0.1648], ["Sc", "2d", 0.5, 0, 0.5], ["Au", "4h", 0, 0.2297, 0.5], ["Au", "8l", 0, 0.2616, 0.1598]], "relaxed_in": "r²SCAN", "starting_structure": "a calculated one from the Alexandria database"}, "ground_state": {"method": "r²SCAN", "program": "dft", "energy_above_hull_meV_per_atom": 43, "magnetic_order": "none"}, "notes_on_the_results": {"notes": ["The plasma frequency is 4.60 eV along b, 4.54 along c and 4.49 along a, with a root mean square of 4.54. On their own k-mesh, these sums have 0.55 states per eV and atom at the Fermi level.", "The resistivity times λ is 13.7 × 10⁻¹⁶ Ω m² along b, 14.5 along a and 14.7 along c, with a harmonic mean of 14.3."]}, "run_times": {"this_property": ["r²SCAN single point with band energies, 19 runs (12 atoms, 200 k-points): from 16 s (bands at 162 k-points) to 1.7 min (bands at 320 k-points) on 16 vCPUs, summing to 12 min.", "BoltzTraP2, band interpolation and Boltzmann transport, 5 runs (12 atoms, 9 bands): from 5 s (50 irreducible k-points) to 32 s (2,236 irreducible k-points) on 4 vCPUs (AMD EPYC), summing to 58 s.", "BoltzTraP2, band interpolation and Boltzmann transport (12 atoms, 9 bands, 6,084 irreducible k-points): 1.9 min on 32 vCPUs (Intel Xeon).", "Together these used 4.4 vCPU-hours."]}}